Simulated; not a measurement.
{"material": "amorphous Ga₇₃Si₂₇ oxide", "family": "amorphous oxide semiconductors", "design": {"base": "Ga", "second": "Si", "second_percent": 27, "third": null, "third_percent": 0, "fourth": null, "fourth_percent": 0}, "nominal_atomic_percent": {"Ga": 27.7, "O": 62.05, "Si": 10.25}, "method": "One cell of this glass, which learned potentials quenched from the melt and DFT then relaxed. One cell's values scatter about the glass's. Springs kept the hot anions from pairing. So fast a quench leaves more disorder than a real glass has, and the composition may really crystallise or unmix. VASP then calculated the cells in r²SCAN+rVV10 at one k-point, without spin. A cell counts as relaxed if no force is over 0.15 eV/Å. A learned potential proposes how the ions follow a strain or a field, and directions in which it slides are pinned. That can leave one cell's modulus a fifth too high. The moduli are Voigt's averages, an upper bound. Neighbours are counted within 1.32 times the cation's usual distance to its three nearest anions, and their means are over the cations. The mean bond length averages each kind of bond's median. The formation energy is from the elements' crystals and molecules, whose runs had their own cutoff and k-meshes, with no correction. The electrons' responses are plain r²SCAN's. The spectrum is of independent electrons on a finer mesh, with the empty bands raised by HSE06's shift. Tauc's line is fitted where α is 30,000 to 200,000 per cm, and no gap is given where it ends well below the cells' lowest transitions. The index is at 633 nm, from ε∞ in a finite field, with that spectrum's dispersion.", "check_against_measurements": {"summary": "Against measurements on dense films and bulk glasses of oxides and oxynitrides, this method's mean error, and its root-mean-square error in a change, were: density 1% low and 5% (45 cases); Young's modulus 18% low and 21% (29 cases); index 1% high and 3% (34 cases); dielectric constant κ 3% low and 37% (76 cases); Tauc gap 13% low and 23% (31 cases, and 1 with no value). Over amorphous materials of all sorts, they were 1% high and 2% for 50 bond lengths, and 1% high and 13% for 53 coordination numbers. No formation energy or thermal conductivity was compared.", "properties": {"density": {"bar": "met", "least_change_taken_as_resolved": "12%"}, "Young's modulus": {"bar": "missed, with an error in a change of 21% (23% among films), against a bar of 11% and 64% for predicting no change", "least_change_taken_as_resolved": "26%"}, "refractive index": {"bar": "missed, with an error in a change of 4.1% among films, against a bar of 3.5% and 19% for predicting no change", "least_change_taken_as_resolved": "7%"}, "dielectric constant κ": {"bar": "missed, with an error in a change of 37% (45% among films), against a bar of 15% and 90% for predicting no change", "least_change_taken_as_resolved": "57%"}, "mean bond length": {"bar": "missed, with an error in a change of 2.7% among films, against a bar of 2% and 22% for predicting no change", "least_change_taken_as_resolved": "4%"}, "mean coordination number": {"bar": "missed, with an error in a change of 13% (15% among films), against a bar of 10% and 69% for predicting no change", "least_change_taken_as_resolved": "17%"}}}, "atoms_in_the_cell": {"Ga": 28, "O": 62, "Si": 10}, "density_g_per_cm3": 4.26, "youngs_modulus_gpa": 90.467, "mean_coordination": 4.5, "mean_bond_length_angstrom": 1.838, "formation_energy_ev_per_atom": -2.26, "static_dielectric_constant": 10.221, "refractive_index": 1.753, "bulk_modulus_gpa": 78.937, "shear_modulus_gpa": 34.556, "electronic_dielectric_constant": 3.003, "hse06_gap_between_levels_at_gamma_ev": 4.011, "failures": [], "structure_from_the_learned_potential": {"cubic_cell_side_angstrom": 10.844, "positions_angstrom": {"Ga": [[0.625, 8.072, 2.568], [9.592, 0.604, 7.751], [10.588, 0.421, 3.913], [6.975, 7.733, 8.744], [4.122, 6.974, 9.536], [3.528, 9.907, 10.152], [1.546, 1.763, 9.348], [10.564, 2.764, 6.198], [5.897, 4.749, 9.953], [8.128, 9.158, 5.604], [9.839, 7.838, 7.376], [10.344, 6.051, 5.24], [3.296, 5.361, 0.744], [1.217, 5.03, 2.923], [3.377, 2.663, 2.401], [4.915, 1.608, 10.098], [0.466, 4.113, 0.068], [10.067, 0.829, 0.066], [6.182, 1.733, 1.808], [8.749, 8.356, 0.615], [7.448, 1.388, 5.193], [1.83, 0.015, 1.736], [0.77, 7.05, 10.32], [7.953, 2.748, 10.042], [9.294, 3.07, 1.937], [8.287, 10.623, 2.576], [7.22, 10.649, 9.983], [2.484, 1.39, 4.892]], "O": [[1.841, 3.379, 10.026], [1.808, 9.197, 10.262], [1.749, 9.9, 7.702], [4.627, 8.739, 9.389], [7.723, 8.734, 2.175], [4.026, 5.076, 9.982], [0.22, 1.93, 7.874], [6.953, 0.898, 3.285], [2.452, 10.42, 5.196], [6.688, 6.377, 3.055], [1.718, 4.627, 4.629], [2.838, 7.949, 6.427], [10.619, 7.997, 0.901], [4.323, 10.114, 6.879], [6.64, 8.713, 7.281], [0.52, 6.755, 6.783], [4.547, 2.285, 1.083], [6.12, 5.023, 0.895], [1.479, 5.811, 0.677], [7.964, 4.501, 9.475], [9.325, 9.679, 7.081], [3.297, 0.844, 9.577], [3.391, 9.865, 1.263], [5.997, 0.189, 8.607], [10.789, 8.188, 8.972], [5.973, 0.414, 0.342], [3.851, 7.203, 0.665], [2.283, 6.946, 8.866], [0.173, 6.521, 3.523], [10.472, 5.494, 9.813], [8.604, 6.771, 8.365], [4.259, 2.181, 4.003], [4.396, 4.531, 5.133], [5.993, 3.771, 3.094], [0.59, 9.956, 2.808], [8.362, 6.614, 0.136], [6.841, 10.759, 6.058], [9.653, 1.355, 2.587], [8.996, 1.638, 6.252], [9.85, 2.746, 10.79], [7.711, 8.91, 9.949], [5.833, 6.363, 8.961], [0.573, 1.569, 5.02], [2.437, 7.856, 2.729], [6.767, 8.549, 4.584], [2.686, 2.736, 6.165], [7.657, 2.446, 1.012], [2.743, 5.309, 6.938], [9.958, 4.368, 5.709], [6.046, 2.919, 9.53], [2.975, 4.447, 2.28], [5.099, 8.437, 2.62], [10.693, 10.754, 9.261], [9.055, 10.264, 4.273], [2.169, 1.389, 2.911], [8.421, 4.558, 2.483], [1.058, 0.94, 0.352], [8.879, 10.441, 0.773], [8.476, 1.079, 9.316], [0.198, 3.867, 1.927], [9.196, 7.486, 5.667], [6.419, 2.816, 5.525]], "Si": [[5.885, 10.162, 7.243], [2.877, 4.279, 5.694], [5.313, 3.355, 4.525], [0.869, 9.529, 9.006], [6.877, 4.959, 2.302], [3.701, 8.315, 1.87], [8.875, 5.82, 9.695], [2.088, 6.738, 7.237], [6.573, 7.976, 3.138], [2.858, 9.582, 6.499]]}}, "structure_relaxed_by_dft": {"cubic_cell_side_angstrom": 10.792, "positions_angstrom": {"Ga": [[0.628, 7.993, 2.566], [9.577, 0.701, 7.71], [10.563, 0.418, 3.892], [6.879, 7.699, 8.701], [4.079, 6.872, 9.447], [3.548, 9.823, 10.066], [1.43, 1.68, 9.296], [10.478, 2.821, 6.088], [5.88, 4.689, 9.876], [8.064, 9.203, 5.624], [9.769, 7.869, 7.365], [10.178, 6.078, 5.22], [3.334, 5.308, 0.768], [1.226, 4.943, 2.999], [3.346, 2.631, 2.403], [4.862, 1.572, 9.995], [0.514, 4.129, 0.047], [10.129, 0.905, 0.511], [6.138, 1.774, 1.77], [8.702, 8.305, 0.6], [7.404, 1.446, 5.152], [1.919, 10.724, 1.808], [0.79, 7.058, 10.271], [7.963, 2.706, 9.947], [9.236, 3.146, 1.909], [8.186, 10.518, 2.57], [7.208, 10.622, 9.924], [2.503, 1.347, 4.913]], "O": [[1.84, 3.283, 9.978], [1.821, 9.093, 10.217], [1.754, 9.774, 7.637], [4.621, 8.632, 9.273], [7.691, 8.658, 2.187], [3.988, 4.992, 9.915], [0.179, 2.067, 7.764], [6.945, 0.948, 3.255], [2.388, 10.303, 5.127], [6.599, 6.346, 3.108], [1.671, 4.313, 4.659], [2.811, 7.83, 6.336], [10.556, 7.939, 0.915], [4.292, 10.013, 6.776], [6.659, 8.732, 7.243], [0.453, 6.719, 6.766], [4.488, 2.299, 1.039], [6.037, 5.04, 0.888], [1.514, 5.787, 0.647], [7.939, 4.472, 9.419], [9.314, 9.716, 7.065], [3.243, 0.789, 9.488], [3.448, 9.791, 1.232], [5.869, 0.183, 8.598], [10.672, 8.249, 8.979], [5.958, 0.421, 0.357], [3.89, 7.148, 0.643], [2.234, 6.905, 8.801], [0.233, 6.468, 3.572], [10.438, 5.496, 9.738], [8.543, 6.764, 8.317], [4.278, 2.158, 3.992], [4.339, 4.53, 5.103], [5.964, 3.753, 3.061], [0.583, 9.869, 2.812], [8.304, 6.559, 0.141], [6.776, 10.788, 6.044], [9.698, 1.359, 2.455], [8.959, 1.659, 6.144], [9.838, 2.724, 10.737], [7.623, 8.859, 9.924], [5.791, 6.276, 8.845], [0.591, 1.588, 4.984], [2.444, 7.807, 2.699], [6.714, 8.578, 4.586], [2.832, 2.605, 6.245], [7.627, 2.495, 0.993], [2.65, 5.214, 6.921], [9.778, 4.377, 5.55], [6.028, 2.873, 9.468], [2.976, 4.435, 2.329], [5.08, 8.41, 2.634], [0.058, 0.106, 9.223], [9.005, 10.259, 4.244], [2.192, 1.33, 2.964], [8.377, 4.625, 2.478], [1.153, 0.902, 0.481], [8.829, 10.391, 0.76], [8.378, 1.077, 9.145], [0.204, 3.868, 1.92], [9.105, 7.533, 5.639], [6.402, 2.888, 5.526]], "Si": [[5.827, 10.144, 7.205], [2.874, 4.145, 5.73], [5.287, 3.368, 4.507], [0.886, 9.53, 8.976], [6.815, 4.97, 2.289], [3.718, 8.246, 1.845], [8.835, 5.802, 9.631], [2.031, 6.664, 7.184], [6.53, 7.944, 3.168], [2.829, 9.464, 6.419]]}}, "run_times": ["melt and quench on the learned potential PET-MAD-S 1.6 (with VASP's single points, to correct its pressure), 6 runs (100 to 103 atoms): 1,513 to 4,784 s each on 16 vCPUs (AMD EPYC, Intel Xeon).", "r²SCAN+rVV10 relaxation in VASP, 6 runs (100 to 103 atoms): 600 to 2,031 s each on 16 vCPUs (AMD EPYC, Intel Xeon).", "r²SCAN response to a field in VASP, 4 runs (100 to 103 atoms): 1,131 to 2,425 s each on 16 vCPUs (AMD EPYC, Intel Xeon).", "r²SCAN+rVV10 force constants in VASP, 4 runs (100 to 103 atoms): 1,559 to 1,926 s each on 16 vCPUs (AMD EPYC).", "r²SCAN+rVV10 elastic constants in VASP, 6 runs (100 to 103 atoms): 1,923 to 2,695 s each on 16 vCPUs (AMD EPYC, Intel Xeon).", "HSE06 levels in VASP, 4 runs (100 to 103 atoms): 156 to 285 s each on 16 vCPUs (AMD EPYC, Intel Xeon).", "r²SCAN optical spectrum in VASP, 4 runs (100 to 103 atoms): 1,506 to 1,807 s each on 16 vCPUs (AMD EPYC).", "r²SCAN response to a field in VASP (again, by damped steps, as the Born charges had missed their sum rule) (100 atoms): 1,907 s on 16 vCPUs (Intel Xeon)."]}